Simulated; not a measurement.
{"material": "amorphous Sn₀.₈Si₀.₂O₂ on GaN", "family": "amorphous insulators on GaN and silicon carbide", "design": {"channel": "GaN", "host": "Sn", "guest": "Si", "share": 0.2, "nitrogen": 0}, "what": "one periodic stack of amorphous Sn₀.₈Si₀.₂O₂ and GaN(0001), with two interfaces", "formula": "Ga120Sn32H18N120O89Si8", "method": "Quenched from the melt with the learned potential PET-MAD, and partly relaxed in r²SCAN with the channel's inner planes held. The barriers use this stack's line-up, HSE06 edges for the channel, and dielectric-dependent PBE0 edges for the vibrating glass. The channel is two mirrored halves, whose backs are capped with hydrogen and face each other across a gap.", "check_against_measurements": {"summary": "Barriers for holes were compared with 18 photoemission values from three groups, mostly of simple oxides on GaN. A change of insulator within one group's values was 0.63 eV off, against 1.03 eV for predicting no change, but among the metal oxides alone it was hardly better than predicting no change. Barriers for electrons failed the same check (1.6 eV off, no better than no change), and oxynitrides, the interface's own dipole and the other properties are unchecked.", "properties": {"barrier for holes": {"bar": "missed, with an error in a change of 0.63 eV, where 0.5 was allowed and predicting no change gives 1.03", "least_change_taken_as_resolved": "0.65 eV"}}, "failed": {"barrier for electrons": "an error in a change of 1.63 eV, against a bar of 0.50 and 1.60 for predicting no change"}}, "known_limit": "Against 12 measured cases on GaN and SiC, ten of this method's conduction edges were within about 0.8 eV, as often high as low. MgO's was about 3 eV too low, and that of an oxide of Al and Ti 1.5 eV too high. So a change in the barrier for electrons between insulators was no better than predicting none.", "caveats": ["By our own rule, a cell is partly crystallised if its cations' strongest Bragg peak is over half a perfect crystal's. Glassy ones have 0.15 to 0.4 of it, and some lie between.", "The hybrid's gaps of these glasses can miss those of real films by about 2 eV either way. Silica's is 9.9 eV against a measured 8.9 (Afanas'ev and Stesmans, 2000), and MgO's barriers on GaN are 2.3 eV for holes and 0.1 for electrons, against a measured 1.2 and 2.8 (Supardan and colleagues, 2019)."], "quench_ps": 13.8, "partly_crystallised": false, "strongest_bragg_peak_of_the_cations": 0.258, "barriers_ev": {"electrons": -0.558, "holes": 1.468}, "r2scan_gap_at_one_k_point_ev": 1.688, "largest_force_left_ev_angstrom": 0.123, "structure_from_learned_potential": {"lattice_angstrom": [[9.567, 5.524, 0.0], [-9.567, 5.524, 0.0], [0.0, 0.0, 47.587]], "sites_fractional": [["Ga", 0.0065, 0.5071, 0.5902], ["Ga", 0.1707, 0.8397, 0.5907], ["Ga", 0.0026, 0.0071, 0.5891], ["Ga", 0.1756, 0.3368, 0.5912], ["Ga", 0.3429, 0.6736, 0.5927], ["Ga", 0.3382, 0.1686, 0.5877], ["Ga", 0.5069, 0.5052, 0.5885], ["Ga", 0.6714, 0.8426, 0.5904], ["Ga", 0.5046, 0.0031, 0.5899], ["Ga", 0.6719, 0.3375, 0.5882], ["Ga", 0.8386, 0.6755, 0.5883], ["Ga", 0.8378, 0.1757, 0.5908], ["N", 0.1751, 0.6735, 0.5776], ["N", 0.3378, 0.002, 0.5756], ["N", 0.1708, 0.1692, 0.5758], ["N", 0.3391, 0.5055, 0.5769], ["N", 0.5045, 0.8375, 0.5763], ["N", 0.5049, 0.3371, 0.5751], ["N", 0.6716, 0.6764, 0.5758], ["N", 0.837, 0.0086, 0.5765], ["N", 0.6717, 0.1701, 0.5755], ["N", 0.8375, 0.5073, 0.576], ["N", 0.004, 0.8404, 0.5758], ["N", 0.0077, 0.3386, 0.5772], ["Ga", 0.1686, 0.6679, 0.5362], ["Ga", 0.3339, 0.9996, 0.5351], ["Ga", 0.167, 0.1672, 0.5351], ["Ga", 0.3337, 0.5011, 0.5359], ["Ga", 0.5001, 0.8333, 0.5356], ["Ga", 0.5007, 0.3338, 0.5347], ["Ga", 0.6672, 0.6684, 0.5351], ["Ga", 0.8333, 0.0011, 0.5355], ["Ga", 0.6672, 0.1663, 0.5351], ["Ga", 0.834, 0.5009, 0.5351], ["Ga", 0.0011, 0.8345, 0.5351], ["Ga", 0.001, 0.3337, 0.5359], ["N", 0.0, 0.5, 0.5216], ["N", 0.1667, 0.8333, 0.5216], ["N", 0.0, 0.0, 0.5216], ["N", 0.1667, 0.3333, 0.5216], ["N", 0.3333, 0.6667, 0.5216], ["N", 0.3333, 0.1667, 0.5216], ["N", 0.5, 0.5, 0.5216], ["N", 0.6667, 0.8333, 0.5216], ["N", 0.5, 0.0, 0.5216], ["N", 0.6667, 0.3333, 0.5216], ["N", 0.8333, 0.6667, 0.5216], ["N", 0.8333, 0.1667, 0.5216], ["Ga", 0.0, 0.5, 0.4805], ["Ga", 0.1667, 0.8333, 0.4805], ["Ga", 0.0, 0.0, 0.4805], ["Ga", 0.1667, 0.3333, 0.4805], ["Ga", 0.3333, 0.6667, 0.4805], ["Ga", 0.3333, 0.1667, 0.4805], ["Ga", 0.5, 0.5, 0.4805], ["Ga", 0.6667, 0.8333, 0.4805], ["Ga", 0.5, 0.0, 0.4805], ["Ga", 0.6667, 0.3333, 0.4805], ["Ga", 0.8333, 0.6667, 0.4805], ["Ga", 0.8333, 0.1667, 0.4805], ["N", 0.1667, 0.6667, 0.467], ["N", 0.3333, 1.0, 0.467], ["N", 0.1667, 0.1667, 0.467], ["N", 0.3333, 0.5, 0.467], ["N", 0.5, 0.8333, 0.467], ["N", 0.5, 0.3333, 0.467], ["N", 0.6667, 0.6667, 0.467], ["N", 0.8333, 1.0, 0.467], ["N", 0.6667, 0.1667, 0.467], ["N", 0.8333, 0.5, 0.467], ["N", 0.0, 0.8333, 0.467], ["N", 1.0, 0.3333, 0.467], ["Ga", 0.1667, 0.6667, 0.4259], ["Ga", 0.3333, 1.0, 0.4259], ["Ga", 0.1667, 0.1667, 0.4259], ["Ga", 0.3333, 0.5, 0.4259], ["Ga", 0.5, 0.8333, 0.4259], ["Ga", 0.5, 0.3333, 0.4259], ["Ga", 0.6667, 0.6667, 0.4259], ["Ga", 0.8333, 1.0, 0.4259], ["Ga", 0.6667, 0.1667, 0.4259], ["Ga", 0.8333, 0.5, 0.4259], ["Ga", 0.0, 0.8333, 0.4259], ["Ga", 1.0, 0.3333, 0.4259], ["N", 0.0, 0.5, 0.4124], ["N", 0.1667, 0.8333, 0.4124], ["N", 0.0, 0.0, 0.4124], ["N", 0.1667, 0.3333, 0.4124], ["N", 0.3333, 0.6667, 0.4124], ["N", 0.3333, 0.1667, 0.4124], ["N", 0.5, 0.5, 0.4124], ["N", 0.6667, 0.8333, 0.4124], ["N", 0.5, 0.0, 0.4124], ["N", 0.6667, 0.3333, 0.4124], ["N", 0.8333, 0.6667, 0.4124], ["N", 0.8333, 0.1667, 0.4124], ["Ga", 0.0, 0.5, 0.3713], ["Ga", 0.1667, 0.8333, 0.3713], ["Ga", 0.0, 0.0, 0.3713], ["Ga", 0.1667, 0.3333, 0.3713], ["Ga", 0.3333, 0.6667, 0.3713], ["Ga", 0.3333, 0.1667, 0.3713], ["Ga", 0.5, 0.5, 0.3713], ["Ga", 0.6667, 0.8333, 0.3713], ["Ga", 0.5, 0.0, 0.3713], ["Ga", 0.6667, 0.3333, 0.3713], ["Ga", 0.8333, 0.6667, 0.3713], ["Ga", 0.8333, 0.1667, 0.3713], ["N", 0.1667, 0.6667, 0.3578], ["N", 0.3333, 1.0, 0.3578], ["N", 0.1667, 0.1667, 0.3578], ["N", 0.3333, 0.5, 0.3578], ["N", 0.5, 0.8333, 0.3578], ["N", 0.5, 0.3333, 0.3578], ["N", 0.6667, 0.6667, 0.3578], ["N", 0.8333, 1.0, 0.3578], ["N", 0.6667, 0.1667, 0.3578], ["N", 0.8333, 0.5, 0.3578], ["N", 0.0, 0.8333, 0.3578], ["N", 1.0, 0.3333, 0.3578], ["H", 0.3333, 1.0, 0.3364], ["H", 0.1667, 0.1667, 0.3364], ["H", 0.3333, 0.5, 0.3364], ["H", 0.5, 0.8333, 0.3364], ["H", 0.6667, 0.6667, 0.3364], ["H", 0.6667, 0.1667, 0.3364], ["H", 0.8333, 0.5, 0.3364], ["H", 0.0, 0.8333, 0.3364], ["H", 1.0, 0.3333, 0.3364], ["Ga", 0.9999, 0.5049, 0.9992], ["Ga", 0.1674, 0.8337, 0.9997], ["Ga", 0.9975, 0.0034, 0.0024], ["Ga", 0.1631, 0.3356, 0.9998], ["Ga", 0.3353, 0.6673, 0.9992], ["Ga", 0.3257, 0.1626, 0.0014], ["Ga", 0.4983, 0.4964, 1.0], ["Ga", 0.6611, 0.8307, 0.0013], ["Ga", 0.5029, 0.0015, 0.9976], ["Ga", 0.6616, 0.3297, 0.9993], ["Ga", 0.8349, 0.6711, 0.9994], ["Ga", 0.8303, 0.1685, 0.0011], ["N", 0.1673, 0.666, 0.0133], ["N", 0.3339, 0.999, 0.0127], ["N", 0.1632, 0.1699, 0.0145], ["N", 0.3325, 0.4977, 0.0133], ["N", 0.498, 0.8346, 0.0138], ["N", 0.496, 0.3302, 0.0135], ["N", 0.6659, 0.6635, 0.0135], ["N", 0.8274, 0.9996, 0.0141], ["N", 0.6638, 0.1676, 0.0141], ["N", 0.8303, 0.5005, 0.0119], ["N", 0.0004, 0.8363, 0.0139], ["N", 0.9986, 0.3383, 0.0134], ["Ga", 0.1671, 0.6663, 0.0541], ["Ga", 0.334, 0.9994, 0.0539], ["Ga", 0.1666, 0.1677, 0.055], ["Ga", 0.3333, 0.4998, 0.0542], ["Ga", 0.4995, 0.8339, 0.0543], ["Ga", 0.4999, 0.3332, 0.0544], ["Ga", 0.6668, 0.6659, 0.0545], ["Ga", 0.8321, 0.9999, 0.0549], ["Ga", 0.6656, 0.1664, 0.0544], ["Ga", 0.8329, 0.4998, 0.0538], ["Ga", 0.0004, 0.8334, 0.0546], ["Ga", 0.0002, 0.3345, 0.0544], ["N", 0.0, 0.5, 0.068], ["N", 0.1667, 0.8333, 0.068], ["N", 0.0, 0.0, 0.068], ["N", 0.1667, 0.3333, 0.068], ["N", 0.3333, 0.6667, 0.068], ["N", 0.3333, 0.1667, 0.068], ["N", 0.5, 0.5, 0.068], ["N", 0.6667, 0.8333, 0.068], ["N", 0.5, 0.0, 0.068], ["N", 0.6667, 0.3333, 0.068], ["N", 0.8333, 0.6667, 0.068], ["N", 0.8333, 0.1667, 0.068], ["Ga", 0.0, 0.5, 0.1092], ["Ga", 0.1667, 0.8333, 0.1092], ["Ga", 0.0, 0.0, 0.1092], ["Ga", 0.1667, 0.3333, 0.1092], ["Ga", 0.3333, 0.6667, 0.1092], ["Ga", 0.3333, 0.1667, 0.1092], ["Ga", 0.5, 0.5, 0.1092], ["Ga", 0.6667, 0.8333, 0.1092], ["Ga", 0.5, 0.0, 0.1092], ["Ga", 0.6667, 0.3333, 0.1092], ["Ga", 0.8333, 0.6667, 0.1092], ["Ga", 0.8333, 0.1667, 0.1092], ["N", 0.1667, 0.6667, 0.1226], ["N", 0.3333, 1.0, 0.1226], ["N", 0.1667, 0.1667, 0.1226], ["N", 0.3333, 0.5, 0.1226], ["N", 0.5, 0.8333, 0.1226], ["N", 0.5, 0.3333, 0.1226], ["N", 0.6667, 0.6667, 0.1226], ["N", 0.8333, 1.0, 0.1226], ["N", 0.6667, 0.1667, 0.1226], ["N", 0.8333, 0.5, 0.1226], ["N", 0.0, 0.8333, 0.1226], ["N", 1.0, 0.3333, 0.1226], ["Ga", 0.1667, 0.6667, 0.1637], ["Ga", 0.3333, 1.0, 0.1637], ["Ga", 0.1667, 0.1667, 0.1637], ["Ga", 0.3333, 0.5, 0.1637], ["Ga", 0.5, 0.8333, 0.1637], ["Ga", 0.5, 0.3333, 0.1637], ["Ga", 0.6667, 0.6667, 0.1637], ["Ga", 0.8333, 1.0, 0.1637], ["Ga", 0.6667, 0.1667, 0.1637], ["Ga", 0.8333, 0.5, 0.1637], ["Ga", 0.0, 0.8333, 0.1637], ["Ga", 1.0, 0.3333, 0.1637], ["N", 0.0, 0.5, 0.1772], ["N", 0.1667, 0.8333, 0.1772], ["N", 0.0, 0.0, 0.1772], ["N", 0.1667, 0.3333, 0.1772], ["N", 0.3333, 0.6667, 0.1772], ["N", 0.3333, 0.1667, 0.1772], ["N", 0.5, 0.5, 0.1772], ["N", 0.6667, 0.8333, 0.1772], ["N", 0.5, 0.0, 0.1772], ["N", 0.6667, 0.3333, 0.1772], ["N", 0.8333, 0.6667, 0.1772], ["N", 0.8333, 0.1667, 0.1772], ["Ga", 0.0, 0.5, 0.2183], ["Ga", 0.1667, 0.8333, 0.2183], ["Ga", 0.0, 0.0, 0.2183], ["Ga", 0.1667, 0.3333, 0.2183], ["Ga", 0.3333, 0.6667, 0.2183], ["Ga", 0.3333, 0.1667, 0.2183], ["Ga", 0.5, 0.5, 0.2183], ["Ga", 0.6667, 0.8333, 0.2183], ["Ga", 0.5, 0.0, 0.2183], ["Ga", 0.6667, 0.3333, 0.2183], ["Ga", 0.8333, 0.6667, 0.2183], ["Ga", 0.8333, 0.1667, 0.2183], ["N", 0.1667, 0.6667, 0.2318], ["N", 0.3333, 1.0, 0.2318], ["N", 0.1667, 0.1667, 0.2318], ["N", 0.3333, 0.5, 0.2318], ["N", 0.5, 0.8333, 0.2318], ["N", 0.5, 0.3333, 0.2318], ["N", 0.6667, 0.6667, 0.2318], ["N", 0.8333, 1.0, 0.2318], ["N", 0.6667, 0.1667, 0.2318], ["N", 0.8333, 0.5, 0.2318], ["N", 0.0, 0.8333, 0.2318], ["N", 1.0, 0.3333, 0.2318], ["H", 0.3333, 1.0, 0.2532], ["H", 0.1667, 0.1667, 0.2532], ["H", 0.3333, 0.5, 0.2532], ["H", 0.5, 0.8333, 0.2532], ["H", 0.6667, 0.6667, 0.2532], ["H", 0.6667, 0.1667, 0.2532], ["H", 0.8333, 0.5, 0.2532], ["H", 0.0, 0.8333, 0.2532], ["H", 1.0, 0.3333, 0.2532], ["O", 0.3744, 0.676, 0.6304], ["O", 0.5888, 0.0121, 0.8956], ["O", 0.2018, 0.3297, 0.6286], ["Sn", 0.6312, 0.0955, 0.709], ["O", 0.7052, 0.5134, 0.82], ["O", 0.187, 0.067, 0.6747], ["O", 0.3503, 0.6018, 0.751], ["O", 0.6364, 0.6729, 0.6678], ["Sn", 0.1431, 0.1631, 0.936], ["O", 0.3086, 0.3058, 0.7324], ["O", 0.7768, 0.9888, 0.9198], ["O", 0.2017, 0.5973, 0.8044], ["Sn", 0.0655, 0.0258, 0.8171], ["O", 0.6098, 0.6521, 0.7924], ["Sn", 0.5158, 0.7772, 0.6586], ["O", 0.7098, 0.817, 0.7368], ["O", 0.6948, 0.2523, 0.6786], ["O", 0.8287, 0.2037, 0.9636], ["O", 0.36, 0.175, 0.6263], ["O", 0.5196, 0.1898, 0.912], ["O", 0.8327, 0.7293, 0.8712], ["O", 0.0219, 0.1733, 0.8226], ["O", 0.0265, 0.0143, 0.726], ["O", 0.7832, 0.5899, 0.768], ["O", 0.0495, 0.2429, 0.9101], ["Sn", 0.0642, 0.8613, 0.8854], ["O", 0.7854, 0.1935, 0.7353], ["Sn", 0.8387, 0.8671, 0.9394], ["O", 0.6619, 0.796, 0.9633], ["O", 0.4458, 0.0311, 0.6827], ["O", 0.5022, 0.4837, 0.9601], ["Sn", 0.3974, 0.6026, 0.7992], ["O", 0.3789, 0.8907, 0.8408], ["O", 0.9833, 0.0265, 0.9643], ["O", 0.2038, 0.9615, 0.8218], ["O", 0.8469, 0.1893, 0.6308], ["O", 0.6822, 0.8728, 0.6296], ["Sn", 0.0942, 0.2058, 0.7112], ["Sn", 0.3803, 0.5108, 0.7163], ["O", 0.8797, 0.883, 0.6773], ["Si", 0.7183, 0.9816, 0.888], ["O", 0.1487, 0.081, 0.7779], ["O", 0.0231, 0.9616, 0.917], ["Si", 0.6895, 0.5972, 0.6447], ["O", 0.3748, 0.5897, 0.9053], ["O", 0.5659, 0.539, 0.8738], ["O", 0.6834, 0.3142, 0.6264], ["Sn", 0.6575, 0.1518, 0.9349], ["O", 0.1607, 0.8643, 0.6281], ["Sn", 0.7514, 0.734, 0.7057], ["O", 0.352, 0.6569, 0.962], ["O", 0.8743, 0.8491, 0.8083], ["Sn", 0.8381, 0.0283, 0.6546], ["O", 0.5065, 0.0033, 0.6282], ["Sn", 0.7152, 0.8539, 0.7774], ["O", 0.528, 0.0032, 0.9601], ["O", 0.4927, 0.1528, 0.7795], ["Sn", 0.0867, 0.3773, 0.8101], ["Sn", 0.4684, 0.2984, 0.9392], ["O", 0.8435, 0.0535, 0.775], ["O", 0.9561, 0.1744, 0.6817], ["Sn", 0.0368, 0.2106, 0.8661], ["O", 0.9737, 0.4536, 0.6872], ["Sn", 0.4438, 0.0497, 0.8775], ["O", 0.3211, 0.2946, 0.9161], ["Sn", 0.4197, 0.2363, 0.7533], ["O", 0.2304, 0.7715, 0.7196], ["Si", 0.678, 0.6937, 0.8828], ["O", 0.9879, 0.0148, 0.6286], ["O", 0.5734, 0.534, 0.7156], ["Sn", 0.3676, 0.7938, 0.7523], ["Sn", 0.0261, 0.6206, 0.7084], ["O", 0.0453, 0.2735, 0.7445], ["Si", 0.9514, 0.6589, 0.7677], ["O", 0.2989, 0.1626, 0.963], ["O", 0.876, 0.7003, 0.9601], ["O", 0.5115, 0.4043, 0.7768], ["O", 0.2443, 0.3663, 0.6868], ["O", 0.1323, 0.3237, 0.9608], ["Sn", 0.2896, 0.2653, 0.6549], ["O", 0.8342, 0.7081, 0.6277], ["O", 0.5687, 0.2563, 0.7255], ["Sn", 0.645, 0.4108, 0.6982], ["O", 0.9971, 0.5282, 0.9579], ["Sn", 0.3654, 0.4891, 0.8699], ["O", 0.5046, 0.1714, 0.8446], ["O", 0.0747, 0.7936, 0.6842], ["O", 0.9218, 0.3157, 0.7854], ["O", 0.0703, 0.3979, 0.8513], ["O", 0.0471, 0.727, 0.8524], ["Sn", 0.8654, 0.3678, 0.6517], ["Si", 0.1067, 0.9841, 0.7506], ["Sn", 0.5158, 0.1639, 0.6481], ["O", 0.8296, 0.0962, 0.8675], ["O", 0.7453, 0.511, 0.663], ["O", 0.2625, 0.9489, 0.8948], ["O", 0.8295, 0.6035, 0.7121], ["Si", 0.6506, 0.5271, 0.7891], ["O", 0.2686, 0.4, 0.7972], ["Si", 0.0126, 0.6858, 0.9465], ["O", 0.4164, 0.6279, 0.8402], ["Sn", 0.0242, 0.8791, 0.6509], ["O", 0.4224, 0.6832, 0.6946], ["O", 0.2945, 0.8586, 0.7843], ["Sn", 0.4106, 0.0443, 0.8123], ["Sn", 0.9815, 0.3398, 0.9375], ["O", 0.0074, 0.576, 0.7493], ["O", 0.6287, 0.3057, 0.9607], ["O", 0.6583, 0.9632, 0.6797], ["O", 0.6863, 0.6947, 0.9176], ["Sn", 0.2588, 0.95, 0.6985], ["O", 0.472, 0.2984, 0.6725], ["O", 0.0169, 0.8174, 0.7552], ["Sn", 0.1918, 0.7565, 0.8214], ["O", 0.0063, 0.6986, 0.9133], ["O", 0.656, 0.8244, 0.875], ["Si", 0.8925, 0.2061, 0.7597], ["O", 0.9951, 0.6704, 0.8009], ["O", 0.5557, 0.5074, 0.6254], ["Sn", 0.4892, 0.6407, 0.9393], ["O", 0.5039, 0.9653, 0.7358], ["O", 0.2649, 0.0328, 0.7367], ["O", 0.9974, 0.515, 0.6278], ["O", 0.1484, 0.8059, 0.9621], ["O", 0.8212, 0.3019, 0.914], ["O", 0.2459, 0.2919, 0.863], ["O", 0.0426, 0.0047, 0.8602], ["Sn", 0.8691, 0.6872, 0.8317], ["O", 0.5144, 0.8125, 0.7848]]}, "structure_after_r2scan": {"lattice_angstrom": [[9.567, 5.524, 0.0], [-9.567, 5.524, 0.0], [0.0, 0.0, 47.587]], "sites_fractional": [["Ga", 0.0039, 0.5035, 0.5903], ["Ga", 0.1686, 0.8365, 0.5907], ["Ga", 0.0005, 0.0038, 0.5891], ["Ga", 0.1737, 0.3338, 0.5912], ["Ga", 0.3405, 0.6701, 0.5923], ["Ga", 0.3358, 0.1653, 0.5875], ["Ga", 0.5048, 0.5014, 0.5881], ["Ga", 0.6688, 0.8389, 0.5901], ["Ga", 0.5025, 0.9997, 0.5897], ["Ga", 0.6691, 0.3332, 0.5881], ["Ga", 0.8357, 0.6713, 0.588], ["Ga", 0.836, 0.1719, 0.5907], ["N", 0.1724, 0.6701, 0.5777], ["N", 0.3356, 0.9988, 0.5756], ["N", 0.1686, 0.1662, 0.576], ["N", 0.3371, 0.5021, 0.5769], ["N", 0.5026, 0.8345, 0.5762], ["N", 0.5026, 0.3333, 0.5751], ["N", 0.6696, 0.6732, 0.5758], ["N", 0.8349, 0.0052, 0.5767], ["N", 0.6701, 0.1667, 0.5755], ["N", 0.835, 0.5034, 0.5761], ["N", 0.0016, 0.8372, 0.576], ["N", 0.0057, 0.3354, 0.5774], ["Ga", 0.1682, 0.6674, 0.5361], ["Ga", 0.3337, 0.9993, 0.535], ["Ga", 0.1668, 0.167, 0.535], ["Ga", 0.3333, 0.5006, 0.5357], ["Ga", 0.4999, 0.8331, 0.5355], ["Ga", 0.5005, 0.3334, 0.5345], ["Ga", 0.667, 0.6681, 0.5349], ["Ga", 0.8331, 0.0009, 0.5354], ["Ga", 0.6671, 0.1659, 0.535], ["Ga", 0.8337, 0.5004, 0.5351], ["Ga", 0.0008, 0.8342, 0.5351], ["Ga", 0.0009, 0.3334, 0.5359], ["N", 0.0, 0.5, 0.5216], ["N", 0.1667, 0.8333, 0.5216], ["N", 0.0, 0.0, 0.5216], ["N", 0.1667, 0.3333, 0.5216], ["N", 0.3333, 0.6667, 0.5216], ["N", 0.3333, 0.1667, 0.5216], ["N", 0.5, 0.5, 0.5216], ["N", 0.6667, 0.8333, 0.5216], ["N", 0.5, 0.0, 0.5216], ["N", 0.6667, 0.3333, 0.5216], ["N", 0.8333, 0.6667, 0.5216], ["N", 0.8333, 0.1667, 0.5216], ["Ga", 0.0, 0.5, 0.4805], ["Ga", 0.1667, 0.8333, 0.4805], ["Ga", 0.0, 0.0, 0.4805], ["Ga", 0.1667, 0.3333, 0.4805], ["Ga", 0.3333, 0.6667, 0.4805], ["Ga", 0.3333, 0.1667, 0.4805], ["Ga", 0.5, 0.5, 0.4805], ["Ga", 0.6667, 0.8333, 0.4805], ["Ga", 0.5, 0.0, 0.4805], ["Ga", 0.6667, 0.3333, 0.4805], ["Ga", 0.8333, 0.6667, 0.4805], ["Ga", 0.8333, 0.1667, 0.4805], ["N", 0.1667, 0.6667, 0.467], ["N", 0.3333, 1.0, 0.467], ["N", 0.1667, 0.1667, 0.467], ["N", 0.3333, 0.5, 0.467], ["N", 0.5, 0.8333, 0.467], ["N", 0.5, 0.3333, 0.467], ["N", 0.6667, 0.6667, 0.467], ["N", 0.8333, 1.0, 0.467], ["N", 0.6667, 0.1667, 0.467], ["N", 0.8333, 0.5, 0.467], ["N", 0.0, 0.8333, 0.467], ["N", 1.0, 0.3333, 0.467], ["Ga", 0.1667, 0.6667, 0.4259], ["Ga", 0.3333, 1.0, 0.4259], ["Ga", 0.1667, 0.1667, 0.4259], ["Ga", 0.3333, 0.5, 0.4259], ["Ga", 0.5, 0.8333, 0.4259], ["Ga", 0.5, 0.3333, 0.4259], ["Ga", 0.6667, 0.6667, 0.4259], ["Ga", 0.8333, 1.0, 0.4259], ["Ga", 0.6667, 0.1667, 0.4259], ["Ga", 0.8333, 0.5, 0.4259], ["Ga", 0.0, 0.8333, 0.4259], ["Ga", 1.0, 0.3333, 0.4259], ["N", 0.0, 0.5, 0.4124], ["N", 0.1667, 0.8333, 0.4124], ["N", 0.0, 0.0, 0.4124], ["N", 0.1667, 0.3333, 0.4124], ["N", 0.3333, 0.6667, 0.4124], ["N", 0.3333, 0.1667, 0.4124], ["N", 0.5, 0.5, 0.4124], ["N", 0.6667, 0.8333, 0.4124], ["N", 0.5, 0.0, 0.4124], ["N", 0.6667, 0.3333, 0.4124], ["N", 0.8333, 0.6667, 0.4124], ["N", 0.8333, 0.1667, 0.4124], ["Ga", 0.0, 0.5, 0.3713], ["Ga", 0.1667, 0.8333, 0.3713], ["Ga", 0.0, 0.0, 0.3713], ["Ga", 0.1667, 0.3333, 0.3713], ["Ga", 0.3333, 0.6667, 0.3713], ["Ga", 0.3333, 0.1667, 0.3713], ["Ga", 0.5, 0.5, 0.3713], ["Ga", 0.6667, 0.8333, 0.3713], ["Ga", 0.5, 0.0, 0.3713], ["Ga", 0.6667, 0.3333, 0.3713], ["Ga", 0.8333, 0.6667, 0.3713], ["Ga", 0.8333, 0.1667, 0.3713], ["N", 0.1667, 0.6667, 0.3578], ["N", 0.3333, 1.0, 0.3578], ["N", 0.1667, 0.1667, 0.3578], ["N", 0.3333, 0.5, 0.3578], ["N", 0.5, 0.8333, 0.3578], ["N", 0.5, 0.3333, 0.3578], ["N", 0.6667, 0.6667, 0.3578], ["N", 0.8333, 1.0, 0.3578], ["N", 0.6667, 0.1667, 0.3578], ["N", 0.8333, 0.5, 0.3578], ["N", 0.0, 0.8333, 0.3578], ["N", 1.0, 0.3333, 0.3578], ["H", 0.3333, 1.0, 0.3364], ["H", 0.1667, 0.1667, 0.3364], ["H", 0.3333, 0.5, 0.3364], ["H", 0.5, 0.8333, 0.3364], ["H", 0.6667, 0.6667, 0.3364], ["H", 0.6667, 0.1667, 0.3364], ["H", 0.8333, 0.5, 0.3364], ["H", 0.0, 0.8333, 0.3364], ["H", 1.0, 0.3333, 0.3364], ["Ga", 0.9992, 0.5026, 0.9993], ["Ga", 0.1658, 0.8311, 0.9995], ["Ga", 0.9965, 0.0014, 0.0023], ["Ga", 0.1624, 0.3335, 0.9995], ["Ga", 0.3343, 0.6656, 0.9993], ["Ga", 0.3246, 0.1607, 0.0009], ["Ga", 0.4973, 0.4939, 0.0002], ["Ga", 0.6605, 0.8288, 0.0015], ["Ga", 0.5018, 0.999, 0.9978], ["Ga", 0.6603, 0.3274, 0.9992], ["Ga", 0.834, 0.6687, 0.9998], ["Ga", 0.8291, 0.1661, 0.0011], ["N", 0.1663, 0.6641, 0.0132], ["N", 0.3326, 0.9972, 0.0124], ["N", 0.1627, 0.1682, 0.0141], ["N", 0.3317, 0.4958, 0.0132], ["N", 0.4975, 0.8327, 0.0138], ["N", 0.4949, 0.3277, 0.0133], ["N", 0.665, 0.6612, 0.0136], ["N", 0.8269, 0.9979, 0.014], ["N", 0.6632, 0.1659, 0.014], ["N", 0.8295, 0.4982, 0.0119], ["N", 0.9996, 0.8346, 0.0138], ["N", 0.9979, 0.3361, 0.0131], ["Ga", 0.167, 0.6662, 0.0542], ["Ga", 0.3338, 0.9992, 0.0539], ["Ga", 0.1666, 0.1676, 0.0549], ["Ga", 0.3331, 0.4995, 0.0542], ["Ga", 0.4993, 0.8337, 0.0544], ["Ga", 0.4996, 0.3328, 0.0544], ["Ga", 0.6666, 0.6657, 0.0546], ["Ga", 0.8321, 0.9998, 0.0549], ["Ga", 0.6655, 0.1662, 0.0545], ["Ga", 0.8327, 0.4995, 0.0539], ["Ga", 0.0003, 0.8333, 0.0546], ["Ga", 0.0002, 0.3343, 0.0544], ["N", 0.0, 0.5, 0.068], ["N", 0.1667, 0.8333, 0.068], ["N", 0.0, 0.0, 0.068], ["N", 0.1667, 0.3333, 0.068], ["N", 0.3333, 0.6667, 0.068], ["N", 0.3333, 0.1667, 0.068], ["N", 0.5, 0.5, 0.068], ["N", 0.6667, 0.8333, 0.068], ["N", 0.5, 0.0, 0.068], ["N", 0.6667, 0.3333, 0.068], ["N", 0.8333, 0.6667, 0.068], ["N", 0.8333, 0.1667, 0.068], ["Ga", 0.0, 0.5, 0.1092], ["Ga", 0.1667, 0.8333, 0.1092], ["Ga", 0.0, 0.0, 0.1092], ["Ga", 0.1667, 0.3333, 0.1092], ["Ga", 0.3333, 0.6667, 0.1092], ["Ga", 0.3333, 0.1667, 0.1092], ["Ga", 0.5, 0.5, 0.1092], ["Ga", 0.6667, 0.8333, 0.1092], ["Ga", 0.5, 0.0, 0.1092], ["Ga", 0.6667, 0.3333, 0.1092], ["Ga", 0.8333, 0.6667, 0.1092], ["Ga", 0.8333, 0.1667, 0.1092], ["N", 0.1667, 0.6667, 0.1226], ["N", 0.3333, 1.0, 0.1226], ["N", 0.1667, 0.1667, 0.1226], ["N", 0.3333, 0.5, 0.1226], ["N", 0.5, 0.8333, 0.1226], ["N", 0.5, 0.3333, 0.1226], ["N", 0.6667, 0.6667, 0.1226], ["N", 0.8333, 1.0, 0.1226], ["N", 0.6667, 0.1667, 0.1226], ["N", 0.8333, 0.5, 0.1226], ["N", 0.0, 0.8333, 0.1226], ["N", 1.0, 0.3333, 0.1226], ["Ga", 0.1667, 0.6667, 0.1637], ["Ga", 0.3333, 1.0, 0.1637], ["Ga", 0.1667, 0.1667, 0.1637], ["Ga", 0.3333, 0.5, 0.1637], ["Ga", 0.5, 0.8333, 0.1637], ["Ga", 0.5, 0.3333, 0.1637], ["Ga", 0.6667, 0.6667, 0.1637], ["Ga", 0.8333, 1.0, 0.1637], ["Ga", 0.6667, 0.1667, 0.1637], ["Ga", 0.8333, 0.5, 0.1637], ["Ga", 0.0, 0.8333, 0.1637], ["Ga", 1.0, 0.3333, 0.1637], ["N", 0.0, 0.5, 0.1772], ["N", 0.1667, 0.8333, 0.1772], ["N", 0.0, 0.0, 0.1772], ["N", 0.1667, 0.3333, 0.1772], ["N", 0.3333, 0.6667, 0.1772], ["N", 0.3333, 0.1667, 0.1772], ["N", 0.5, 0.5, 0.1772], ["N", 0.6667, 0.8333, 0.1772], ["N", 0.5, 0.0, 0.1772], ["N", 0.6667, 0.3333, 0.1772], ["N", 0.8333, 0.6667, 0.1772], ["N", 0.8333, 0.1667, 0.1772], ["Ga", 0.0, 0.5, 0.2183], ["Ga", 0.1667, 0.8333, 0.2183], ["Ga", 0.0, 0.0, 0.2183], ["Ga", 0.1667, 0.3333, 0.2183], ["Ga", 0.3333, 0.6667, 0.2183], ["Ga", 0.3333, 0.1667, 0.2183], ["Ga", 0.5, 0.5, 0.2183], ["Ga", 0.6667, 0.8333, 0.2183], ["Ga", 0.5, 0.0, 0.2183], ["Ga", 0.6667, 0.3333, 0.2183], ["Ga", 0.8333, 0.6667, 0.2183], ["Ga", 0.8333, 0.1667, 0.2183], ["N", 0.1667, 0.6667, 0.2318], ["N", 0.3333, 1.0, 0.2318], ["N", 0.1667, 0.1667, 0.2318], ["N", 0.3333, 0.5, 0.2318], ["N", 0.5, 0.8333, 0.2318], ["N", 0.5, 0.3333, 0.2318], ["N", 0.6667, 0.6667, 0.2318], ["N", 0.8333, 1.0, 0.2318], ["N", 0.6667, 0.1667, 0.2318], ["N", 0.8333, 0.5, 0.2318], ["N", 0.0, 0.8333, 0.2318], ["N", 1.0, 0.3333, 0.2318], ["H", 0.3333, 1.0, 0.2532], ["H", 0.1667, 0.1667, 0.2532], ["H", 0.3333, 0.5, 0.2532], ["H", 0.5, 0.8333, 0.2532], ["H", 0.6667, 0.6667, 0.2532], ["H", 0.6667, 0.1667, 0.2532], ["H", 0.8333, 0.5, 0.2532], ["H", 0.0, 0.8333, 0.2532], ["H", 1.0, 0.3333, 0.2532], ["O", 0.3688, 0.6707, 0.6302], ["O", 0.5796, 0.9965, 0.8959], ["O", 0.197, 0.3223, 0.6289], ["Sn", 0.6181, 0.0789, 0.7091], ["O", 0.6954, 0.4988, 0.8206], ["O", 0.1774, 0.0534, 0.6747], ["O", 0.3362, 0.5839, 0.7502], ["O", 0.6291, 0.661, 0.6678], ["Sn", 0.1388, 0.1562, 0.9355], ["O", 0.2981, 0.2912, 0.7328], ["O", 0.7692, 0.9735, 0.9195], ["O", 0.1925, 0.58, 0.8068], ["Sn", 0.0556, 0.0087, 0.817], ["O", 0.5981, 0.6338, 0.7921], ["Sn", 0.5105, 0.7668, 0.6584], ["O", 0.7072, 0.8024, 0.7373], ["O", 0.6835, 0.2384, 0.6788], ["O", 0.8253, 0.1938, 0.9631], ["O", 0.3521, 0.165, 0.6264], ["O", 0.5139, 0.1808, 0.9116], ["O", 0.8229, 0.7143, 0.8711], ["O", 0.0101, 0.1549, 0.8221], ["O", 0.0167, 0.9983, 0.726], ["O", 0.7717, 0.5696, 0.7681], ["O", 0.0411, 0.2318, 0.9098], ["Sn", 0.0568, 0.8486, 0.8852], ["O", 0.7735, 0.182, 0.735], ["Sn", 0.837, 0.8584, 0.9396], ["O", 0.6603, 0.7917, 0.9635], ["O", 0.4349, 0.0165, 0.6832], ["O", 0.4971, 0.4763, 0.9601], ["Sn", 0.3846, 0.5813, 0.8007], ["O", 0.3706, 0.8725, 0.8405], ["O", 0.9814, 0.0197, 0.964], ["O", 0.1971, 0.9479, 0.8219], ["O", 0.8416, 0.1803, 0.6311], ["O", 0.6774, 0.8633, 0.6296], ["Sn", 0.084, 0.1911, 0.7122], ["Sn", 0.3708, 0.4969, 0.7159], ["O", 0.8712, 0.8696, 0.6773], ["Si", 0.7056, 0.9609, 0.8882], ["O", 0.1385, 0.0627, 0.7779], ["O", 0.0194, 0.9536, 0.9165], ["Si", 0.683, 0.5859, 0.6447], ["O", 0.372, 0.5772, 0.9062], ["O", 0.5606, 0.5153, 0.877], ["O", 0.6753, 0.3046, 0.6265], ["Sn", 0.6525, 0.1451, 0.935], ["O", 0.1541, 0.854, 0.6283], ["Sn", 0.7429, 0.7196, 0.7055], ["O", 0.3493, 0.653, 0.962], ["O", 0.8645, 0.8329, 0.8083], ["Sn", 0.8319, 0.0178, 0.6547], ["O", 0.5012, 0.996, 0.6282], ["Sn", 0.6977, 0.8357, 0.7775], ["O", 0.5243, 0.9966, 0.9601], ["O", 0.4786, 0.1296, 0.7786], ["Sn", 0.0701, 0.3584, 0.81], ["Sn", 0.4662, 0.2941, 0.9385], ["O", 0.8193, 0.036, 0.7757], ["O", 0.9496, 0.161, 0.6822], ["Sn", 0.0198, 0.1924, 0.8656], ["O", 0.9614, 0.4388, 0.6873], ["Sn", 0.4381, 0.0363, 0.8776], ["O", 0.3183, 0.2892, 0.9149], ["Sn", 0.4075, 0.2197, 0.7536], ["O", 0.2221, 0.7582, 0.719], ["Si", 0.67, 0.6749, 0.884], ["O", 0.9823, 0.0053, 0.6288], ["O", 0.5633, 0.5197, 0.7155], ["Sn", 0.3551, 0.7756, 0.7521], ["Sn", 0.0161, 0.6065, 0.7083], ["O", 0.0295, 0.2514, 0.7458], ["Si", 0.9403, 0.6415, 0.7675], ["O", 0.2968, 0.1595, 0.9621], ["O", 0.8728, 0.6942, 0.9602], ["O", 0.5001, 0.3834, 0.7784], ["O", 0.2331, 0.3518, 0.6872], ["O", 0.1293, 0.3172, 0.9602], ["Sn", 0.2781, 0.2508, 0.6551], ["O", 0.829, 0.6966, 0.6279], ["O", 0.5551, 0.2403, 0.7256], ["Sn", 0.6345, 0.3959, 0.6984], ["O", 0.9932, 0.5212, 0.9578], ["Sn", 0.3601, 0.4624, 0.873], ["O", 0.4972, 0.1552, 0.8444], ["O", 0.063, 0.7774, 0.6837], ["O", 0.9053, 0.3002, 0.7855], ["O", 0.0414, 0.3732, 0.8507], ["O", 0.038, 0.7132, 0.8523], ["Sn", 0.8554, 0.3566, 0.6515], ["Si", 0.0963, 0.9667, 0.7505], ["Sn", 0.5075, 0.1538, 0.6482], ["O", 0.8142, 0.0717, 0.8667], ["O", 0.7363, 0.4986, 0.6634], ["O", 0.2556, 0.9384, 0.894], ["O", 0.8197, 0.5884, 0.7123], ["Si", 0.6402, 0.5098, 0.7895], ["O", 0.2508, 0.3811, 0.7964], ["Si", 0.0084, 0.6782, 0.9465], ["O", 0.4116, 0.5943, 0.8415], ["Sn", 0.0134, 0.8644, 0.6505], ["O", 0.4155, 0.6687, 0.694], ["O", 0.2807, 0.8396, 0.7839], ["Sn", 0.4028, 0.0262, 0.8122], ["Sn", 0.9764, 0.3317, 0.9374], ["O", 0.9992, 0.5611, 0.7492], ["O", 0.6245, 0.2988, 0.9605], ["O", 0.6511, 0.9522, 0.6797], ["O", 0.6844, 0.6833, 0.9186], ["Sn", 0.2457, 0.935, 0.6979], ["O", 0.4619, 0.2866, 0.6727], ["O", 0.0059, 0.7995, 0.7547], ["Sn", 0.1814, 0.742, 0.8213], ["O", 0.0005, 0.6888, 0.9133], ["O", 0.6412, 0.8017, 0.876], ["Si", 0.8751, 0.1888, 0.76], ["O", 0.9848, 0.6551, 0.8008], ["O", 0.5506, 0.499, 0.6251], ["Sn", 0.4878, 0.6362, 0.9401], ["O", 0.5089, 0.9401, 0.7368], ["O", 0.2543, 0.0162, 0.7364], ["O", 0.989, 0.5048, 0.628], ["O", 0.1438, 0.7996, 0.9619], ["O", 0.8158, 0.2935, 0.9138], ["O", 0.2282, 0.2719, 0.8627], ["O", 0.0325, 0.9874, 0.8598], ["Sn", 0.8594, 0.6726, 0.8318], ["O", 0.4967, 0.7887, 0.7859]]}, "definitions": "The barrier for holes is the channel's valence edge less the insulator's, and that for electrons is the insulator's conduction edge less the channel's. By our own rule, the glass's valence edge passes over one filled level for every 20 anions, which in oxides usually puts it 0.2 to 0.7 eV under the highest, and with nitrogen can put it further. Its conduction edge passes over up to as many empty levels that are spread over fewer than ten atoms.", "run_times": ["r²SCAN and HSE06 on the channel's crystal (4 atoms): 11 s on 16 vCPUs (Intel Xeon).", "melt, quench and vibrations of the glass with PET-MAD, 6 runs (105 atoms): 2,353 to 2,868 s each on 4 vCPUs (AMD EPYC).", "r²SCAN relaxation of the glass in the DFT code, 6 runs (105 atoms): 140 to 431 s each on 16 vCPUs (AMD EPYC, Intel Xeon).", "levels of the glass in the DFT code, once with HSE06 and twice with dielectric-dependent PBE0, 6 runs (105 atoms): 284 to 977 s each on 16 vCPUs (AMD EPYC, Intel Xeon).", "melt and quench of the insulator on the channel with PET-MAD, 10 runs (297 atoms): 939 to 1,932 s each on 16 vCPUs (AMD EPYC).", "r²SCAN relaxation of the stack in the DFT code, 10 runs (387 atoms): 397 to 1,516 s each on 16 vCPUs (Intel Xeon)."]}